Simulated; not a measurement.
{"formula": "Rb4AsCl", "space_group": "I4_1/amd", "property": "relaxed structure and formation energy", "method": {"name": "r²SCAN+rVV10", "program": "dft"}, "notes": ["The hull is built from a list of measured and predicted phases of these elements, in the same method. Most of those were relaxed by a learned potential and then loosely by DFT, which in a few left the potential's cell as it was.", "The formation energy is relative to bcc Rb, grey As and Cl₂ molecules."], "caution": "Some of these results are doubtful; see the notes after them.", "values": {"formation_energy_eV_per_atom": -1.001, "energy_above_hull_meV_per_atom": 39, "cohesive_energy_eV_per_atom": 2.28, "band_gap_eV": 0.24, "gap_is_direct": false, "least_direct_gap_eV": 0.4, "density_g_per_cm3": 2.92, "volume_Å3_per_atom": 42.84, "magnetic_order": "none", "dimensions_of_bonding": 3, "is_polar": false, "nearest_neighbours_Å": {"Rb–As": 3.45, "Rb–Cl": 3.49}, "neighbours": {"Rb": "2 As at 3.45 Å and 2 Cl at 3.49 Å [RbAs₂Cl₂ tetrahedron]", "As": "8 Rb at 3.45 Å [AsRb₈ cube]", "Cl": "8 Rb at 3.49 Å [ClRb₈ cube]"}, "shortest_distances_of_other_pairs_Å": {"Rb–Rb": 3.91}, "lowest_mixture_of_other_formulas": [{"formula": "Rb3As", "space_group": "P6_3cm", "share_of_atoms": 0.667, "formation_energy_eV_per_atom": -0.42, "structure_is_by_analogy": true}, {"formula": "RbCl", "space_group": "Pm-3m", "share_of_atoms": 0.333, "formation_energy_eV_per_atom": -2.282, "structure_is_from": "the Materials Project"}], "energy_above_that_mixture_meV_per_atom": 39}, "structure": {"origin_choice": 2, "cell": {"a": 7.951, "c": 16.263}, "sites": [["Rb", "16f", 0.2458, 0, 0], ["As", "4a", 0, 0.75, 0.125], ["Cl", "4b", 0, 0.25, 0.375]], "relaxed_in": "r²SCAN+rVV10", "before_relaxation": {"source": "a calculated one from the Alexandria database", "space_group": "C2/c", "cell": {"a": 11.004, "b": 16.879, "c": 8.172, "beta": 129.7}, "sites": [["Rb", "8f", 0.1601, 0.2151, 0.1318], ["Rb", "8f", 0.2245, 0.4772, 0.238], ["As", "4e", 0, 0.6304, 0.25], ["Cl", "4e", 0, 0.0832, 0.25]]}}, "notes_on_the_results": {"notes": ["DFT reaches this structure both by itself and after a learned potential has taken the relaxation's first steps. No distortion of lower symmetry was looked for, except any that an order of spins or orbitals brings, so the crystal may be unstable against one.", "With a gap as narrow as this crystal's, r²SCAN+rVV10 can put the wrong valley lowest, as it does in Ge.", "The crystal's relaxation began in space group C2/c with 12 atoms in the primitive cell, and ended within 0.03 Å of the higher symmetry of space group I4_1/amd.", "The RbCl in the mixture lies 5 meV per atom below its usual form, which is in space group Fm-3m (COD 9009736).", "Another structure of this formula, one from Alexandria in space group Fddd, is level with the crystal, and has nearly the same volume.", "No moments survive from a start with parallel spins.", "The band gap is indirect, from the zone-boundary point k = (0, 0, 1) to Γ. The least direct gap lies at Γ. Here k is in the reciprocal axes of the conventional cell.", "In r²SCAN+rVV10, a gap as narrow as this crystal's is often half the real one, or less."], "on_the_method": {"known_error": "On compounds with a large volume per atom in our tests, it missed measured formation enthalpies by 0.06 eV per atom and volumes by 1.7% on average. Its competing phases and elements may have used any of our builds. Put on one zero, their energies agreed within 0.13 meV per atom in nine of ten, but about one magnetic run in fifty ended in another state."}}, "run_times": {"relaxation_and_ground_state": ["The learned potential PET-MAD, first guess at the structure, which DFT may not use (12 atoms): 13 s on 4 vCPUs (Intel Xeon).", "r²SCAN+rVV10 single point, 3 runs (12 atoms): from 14 s (36 k-points, light settings) to 33 s (16 k-points, spin-polarised) on 4 vCPUs (Intel Xeon), summing to 64 s.", "r²SCAN+rVV10 single point (12 atoms, 36 k-points, spin-polarised, light settings): 12 s on 16 vCPUs (Intel Xeon).", "r²SCAN+rVV10 relaxation, 4 runs (12 atoms): from 6 s (75 k-points, 2 steps) to 27 s (36 k-points, 9 steps) on 16 vCPUs, summing to 53 s.", "r²SCAN+rVV10 single point with band energies, 2 runs (12 atoms, 48 k-points): 15 s (bands at 40 k-points) and 30 s (bands at 110 k-points) on 16 vCPUs (Intel Xeon).", "Together these used 34 vCPU-minutes."]}}